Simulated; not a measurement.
{"formula": "Cu2CdSnTe4", "space_group": "I-42m", "property": "core-level shift in X-ray photoemission", "of": {"line": "Cu 2p", "reference": "copper, in space group 225"}, "method": {"name": "r²SCAN without spin–orbit coupling, with a core electron taken out of one atom in a supercell of 64 atoms, and the valence electrons relaxed (ΔSCF). Our own script subtracts the reference crystal's result", "program": "VASP 6.6.1, with our DFT code and pydefect 0.10.1 for a charged supercell's images", "known_error": "In our tests on 31 lines of mostly covalent crystals with a gap and no oxygen or halogen, it missed the measured shifts by 0.3 eV on average, usually too high, and by about 0.9 in diamond, AlN and ZnS, while in ionic oxides most shifts were about 1 eV too high."}, "notes": ["The hole leaves the supercell charged. The screening part includes a correction of +0.12 eV for its periodic images, with the electrons' permittivity of 13.9 to 15.6 that our DFT code gives in r²SCAN.", "Counted from the valence band's top, as the known error's measurements of such crystals are too, a shift tells as much of that top as of the atom's charge. Counted from the Fermi level, as most spectra are, the line would lie higher by up to that top's real distance from the conduction band. The top is r²SCAN's, whose error differs between kinds of state, so a small shift between two crystals with unlike tops may be the functional's.", "If the valence band's top is mainly of the p states of Te, spin–orbit coupling would raise it, and the shift with it, by tenths of an eV.", "A positive shift is a higher binding energy than the reference's. The initial-state part is from the level's depth in the ground state, and the screening part is positive where the hole is screened less well than in the reference. Satellites, vibrations and surfaces are left out.", "The level's depth is from the crystal's own cell, and the screening part from two runs of the supercell with the same settings, with the hole and without. There the hole's atom is a species of its own, and the others may have softer PAW files.", "The reference was calculated at its measured structure.", "The remaining notes are on the crystal's structure and ground state.", "r²SCAN+rVV10 puts Cu's and Ag's filled d levels too high, so such a compound's gap is typically 0.6 to 1.1 eV too narrow, and can close.", "With spin–orbit coupling a gap in r²SCAN+rVV10 is usually too narrow, so it needn't be nearer the real one than the gap without."], "structure": {"cell": {"a": 6.218, "c": 12.299}, "sites": [["Cu", "4d", 0, 0.5, 0.25], ["Cd", "2a", 0, 0, 0], ["Sn", "2b", 0, 0, 0.5], ["Te", "8i", 0.2479, 0.2479, 0.358]], "relaxed_in": "r²SCAN+rVV10", "starting_structure": "a calculated one from the Materials Project"}, "values": {"binding_energy_from_the_valence_band_top_eV": 932.63, "binding_energy_shift_eV": -0.07, "initial_state_part_eV": -0.88, "screening_part_eV": 0.81, "counted_from": "the valence band's top", "reference_counted_from": "the Fermi level"}, "ground_state": {"method": "r²SCAN+rVV10", "program": "our DFT code", "energy_above_hull_meV_per_atom": 12, "magnetic_order": "none"}, "run_times": {"this_property": ["Our DFT code, r²SCAN DFPT permittivity and Born charges with their ground state (8 atoms, 147 k-points, 9×9×9 k-mesh for the density and further k-points of its own for the field's response): 71 s on 16 vCPUs (AMD EPYC).", "pydefect, image-charge correction: 2 s on 4 vCPUs (AMD EPYC).", "Its runs, timed or not, include those on its reference."]}}